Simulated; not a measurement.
{"formula": "Fe6Ga5", "space_group": "C2/m", "property": "magnetic ground state among collinear orders", "method": {"name": "r²SCAN", "program": "dft", "known_error": "On metals of V to Ni other than oxides and halides in our tests, it told rightly whether a magnet has a net moment or is an antiferromagnet in 82 of 96, made strong magnets' net moments 14% too large on average, and gave moments to 13 of 22 that have no magnetic order."}, "notes": ["The moments are spins alone, and a site's is that within a sphere whose radius is about 0.4 of its atom's shortest bond.", "A label such as Fe1 counts that element's sites, in the structure's order.", "Moments that are too large can reverse the polarisation's sign, as they do in iron.", "r²SCAN puts the magnetic metals Cr, Fe and Co too low in energy beside many of their compounds, so one that has been made can seem unstable, most of all where that element is among its competing phases.", "In our tests r²SCAN made most magnetic metals' net moments too large, a few by over half. A weak moment can be several times too large, and even a large one may not be real."], "caution": "Some of these results are doubtful; see the notes after them.", "structure": {"cell": {"a": 10.064, "b": 7.869, "c": 7.645, "beta": 107.19}, "sites": [["Fe", "4e", 0.25, 0.25, 0], ["Fe", "4g", 0, 0.207, 0], ["Fe", "4i", 0.1086, 0, 0.811], ["Fe", "4i", 0.3678, 0, 0.494], ["Fe", "8j", 0.2241, 0.2756, 0.3297], ["Ga", "4i", 0.1181, 0, 0.472], ["Ga", "4i", 0.1879, 0, 0.1612], ["Ga", "4i", 0.3745, 0, 0.9059], ["Ga", "8j", 0.0383, 0.3024, 0.7048]], "relaxed_in": "r²SCAN", "starting_structure": "a calculated one from the Materials Project"}, "values": {"magnetic_order": "ferromagnetic", "kind_of_order_is_decided_in_this_method": true, "net_moment_μB_per_formula_unit": 14.83, "magnetisation_T": 1.2, "site_moments_μB": {"Fe1": 2.59, "Fe2": 2.62, "Fe3": 2.66, "Fe4": 2.58, "Fe5": 2.73, "Ga1": -0.07, "Ga2": -0.09, "Ga3": -0.08, "Ga4": -0.08}, "spin_polarisation_at_fermi_level_percent": -42, "list_of_orders": [{"order": "parallel spins", "energy_meV_per_magnetic_atom": 0}, {"order": "spins opposed in all of the Fe5–Fe5 pairs at 2.53 Å, none of the Fe1–Fe2 pairs at 2.54 Å, none of the Fe4–Fe5 pairs at 2.55 Å, none of the Fe1–Fe3 pairs at 2.60 Å and none of the Fe1–Fe5 pairs at 2.62 Å", "energy_meV_per_magnetic_atom": 110}, {"order": "spins opposed in none of the Fe5–Fe5 pairs at 2.53 Å, none of the Fe1–Fe2 pairs at 2.54 Å, none of the Fe4–Fe5 pairs at 2.55 Å, none of the Fe1–Fe3 pairs at 2.60 Å and all of the Fe1–Fe5 pairs at 2.62 Å", "energy_meV_per_magnetic_atom": 112}]}, "ground_state": {"method": "r²SCAN", "program": "dft", "energy_above_hull_meV_per_atom": 10}, "notes_on_the_results": {"notes": ["By their coarse meshes of k-points, the list's energies can be several meV off.", "The polarisation is averaged over about 0.1 eV, and is negative since it favours the minority spin.", "This is the lowest state found from 34 collinear starts. The list's distances and energies, per Fe, are from rougher runs with fewer k-points, on the structure relaxed from parallel spins. With the two compared states relaxed and with the full k-points, the best other state lies 83 meV per Fe higher. The list leaves out further states, from +124 up."]}}